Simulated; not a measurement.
{"formula": "Ac2HgF8", "space_group": "C2/m", "property": "band gap", "method": {"name": "HSE06, without phonons or spin–orbit coupling, but for the values that name the coupling", "program": "dft"}, "notes": ["HSE06's band edges were sought on its k-mesh, at points where the ground state's bands lie at or near their edges, and where its own levels pointed to a narrower gap. So a place that symmetry doesn't fix is usually taken from those bands, and is only rough.", "The change that spin–orbit coupling makes to the gap is from HSE06 made self-consistent with it.", "Coordinates of k are in the reciprocal axes of the conventional cell."], "values": {"band_gap_eV": 5.42, "gap_type": "indirect", "valence_top_at": "zone-boundary point k = (0.5, 0.5, −0.5)", "conduction_bottom_at": "Γ", "least_direct_gap_eV": 5.76, "least_direct_gap_at": "near k = (0.09, 0, 0.1)", "band_gap_with_spin_orbit_eV": 5.31, "least_direct_gap_with_spin_orbit_eV": 5.57}, "structure": {"cell": {"a": 14.52, "b": 4.233, "c": 5.654, "beta": 112.35}, "sites": [["Hg", "2a", 0, 0, 0], ["Ac", "4i", 0.3353, 0, 0.3367], ["F", "4i", 0.0974, 0, 0.7885], ["F", "4i", 0.1645, 0, 0.3848], ["F", "4i", 0.2848, 0, 0.8676], ["F", "4i", 0.4872, 0, 0.7365]], "relaxed_in": "r²SCAN", "starting_structure": "a calculated one from the Alexandria database"}, "ground_state": {"method": "r²SCAN", "program": "dft", "energy_above_hull_meV_per_atom": 37, "band_gap_eV": 4.05, "band_gap_with_spin_orbit_eV": 3.93, "magnetic_order": "none"}, "notes_on_the_results": {"on_the_method": {"known_error": "In our tests on ten ionic halides to which it gave 4 to 6 eV, HSE06 was 1.1 to 2.6 eV narrower than the measured band gap."}}, "run_times": {"this_property": ["HSE06 single point with band energies, 2 runs (11 atoms): 23 s (36 k-points, bands at 2 k-points) and 32 s (48 k-points, bands at 4 k-points) on 16 vCPUs (Intel Xeon).", "HSE06+SOC single point with band energies (11 atoms, 36 k-points, bands at 2 k-points): 6.7 min on 32 vCPUs (Intel Xeon).", "Together these used 3.8 vCPU-hours."]}}